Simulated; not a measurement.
{"title": "HF splitting its H–F bond, from starts over Zr and N, on bare ZrN(100)", "sort": "an etchant's dissociation", "process": "chemical etching, by neutral molecules or atoms in a vacuum, with no ions, light or solvent", "equation": "the surface + HF(g) → F (on 1 Zr) + H (on 1 N)", "notation": "A star marks an atom that is bound to the rest of the solid, a dot a dangling bond, and (g) one molecule or atom in the gas.", "surface": "bare ZrN(100).", "molecules": ["HF, hydrogen fluoride"], "series": [{"series": "A molecule parts over two of the surface's atoms (the proton's relay: none; the surface: bare ZrN(100); the atoms to which its halves are drawn: Zr and N)", "what_changes": "the etchant", "here": "HF"}, {"series": "A molecule parts over two of the surface's atoms (the etchant: HF; the proton's relay: none; the atoms to which its halves are drawn: a cation and N)", "what_changes": "the surface and its site", "here": "bare ZrN(100); Zr and N"}], "method": {"slab": "The slab was cut from the bulk crystal, with 4 atomic layers. The lowest 2 are held at the bulk's places. For this record DFT relaxed all but the 52 held atoms of the slab's 104 (Zr₅₂N₅₂), in a periodic cell of 11.67 by 11.67 Å at 90° (1.36 nm²) that is 22.5 Å high.", "dft": "Plane-wave PAW DFT, with a cutoff of 570 eV (around which the plane waves fade out), a 3×3 mesh of k-points centred on Γ, Gaussian smearing of 0.2 eV and a dipole correction. Each gas is one molecule in a box, at the same cutoff. Structures were converged on r²SCAN+rVV10's own forces, to 0.03 eV/Å unless a doubt says otherwise, by our optimiser, in which a learned potential only chooses the next point. Each energy is then a single point with a search for lower electronic states, magnetic ones included. The values in rev-vdW-DF2 and RPBE are such single points on r²SCAN+rVV10's structures, and not those methods' own minima or saddles. RPBE has no dispersion term, so can put a state that dispersion binds, as it does a large adsorbed molecule, far too high.", "search": "Paths were searched with the potential PET-MAD (PET-MAD-S 1.6, learned from r²SCAN without spin), with D3(BJ) added. From 4 choices of reacting atoms it relaxed 80 poses with the bonds half made, tried to climb from 3 of them to saddles, and drove the bonds from 10 other starts, and found 10 paths, repeats included. One of the lowest paths was then tried in DFT. A lower path, or another reaction altogether, may exist. Any barrier between the gas and the path's start wasn't searched for in DFT. Beside those counts, a second search from 23 new starts, with another learned potential, offered DFT no further path.", "zero_point_terms": "They are harmonic, from the vibrations of 12 atoms at and around the reacting bonds, with all the others held."}, "known_errors": ["This sort of step hasn't been checked against measurements. Where 17 saddles from the same search were set against experiments, mostly for small molecules on silicon and metals, r²SCAN+rVV10's energy from the gas was off by 0.38 eV on average (70% of their mean size), and too low in 16. In a related check of 14 measured bonds of H, O, Cl and I atoms to metals, r²SCAN+rVV10 overbound by a mean 12% (28% in the four with a halogen), where RPBE erred by 5%.", "In a random 44 steps with a whole barrier, a harder search from another seed moved that by a mean 0.04 eV (3%), and lowered no highest saddle by over 0.05 eV, but in two it found only a barrier 0.3 or 0.5 eV (5 or 48%) higher. Of eight with a partial or stray path, it lowered one by 1.05 eV (75% of those barriers' mean). Of 11 with no barrier, it gave a saddle in one. ", "Energies are electronic ones, extrapolated to no smearing, with no zero-point, thermal or entropy terms and no spin–orbit coupling. They hold for this slab and coverage, and the slab's size wasn't varied for this case."], "doubts": ["Some of these results are doubtful; see the notes after them."], "reacting_bonds": {"mechanism_searched": "The molecule's F is drawn towards Zr, but may end elsewhere. Its H is drawn towards N, but may end elsewhere.", "site_and_mechanism": "over two bonded atoms", "bonds_to_break": ["F105–H106"], "pairs_that_the_search_drew_together": ["Zr79–F105", "N102–H106"]}, "outcome": "No barrier was found along this path. DFT followed it downhill to the reacted state. It starts 0.19 eV below the reactants apart, with the gas's nearest atom 3.0 Å from one of the surface's.", "values": [{"quantity": "barrier from the path's start to its end", "definition": "No saddle was found, in r²SCAN+rVV10. The other methods didn't test that.", "eV": {"r²SCAN+rVV10": 0.0}}, {"quantity": "reaction energy", "definition": "The energy of the path's end less that of the reactants apart. It's negative where the step releases energy. The product is the minimum in which this path ends, and may not be the lowest.", "eV": {"r²SCAN+rVV10": -1.76, "rev-vdW-DF2": -1.52, "RPBE": -1.21}, "agreement": "The slab's 2 methods with dispersion agree on the sign, and span 0.24 eV, or 14% of r²SCAN+rVV10's value. RPBE, without dispersion, has the same sign as r²SCAN+rVV10.", "zero_point_term_to_add_eV": {"r²SCAN+rVV10": 0.08}}], "notes": ["rev-vdW-DF2's values are less sure, since the program warned of the surface before the step and the path's end (density in vacuum).", "RPBE's values are less sure, since the program warned of the surface before the step and the path's end (density in vacuum)."], "states": {"about": "All of these are r²SCAN+rVV10's, unless a key names another method. An atom's number is its place in the cell, and a bonded neighbour is any atom within about 1.3 times the sum of the covalent radii, which at a saddle can be a mere contact. Energies count from the surface before the step, with any arriving gas far away. Stiff vibrations are the harmonic ones above 1300 cm⁻¹, of the atoms around the reacting bonds alone. Where a molecule has no bound empty level, its LUMO is a state of its box. A d band's centre is taken from 10 eV below the Fermi level to 5 eV above. The dipole is the whole cell's, and is positive where its positive end is on top.", "in_order": [{"state": "the surface before the step", "is": "a minimum", "bonded_neighbours_Å": {"Zr79": "N66 2.17, N92 2.29, N104 2.29, N102 2.29, N101 2.29", "N102": "Zr89 2.29, Zr80 2.29, Zr81 2.29, Zr79 2.29, Zr54 2.34"}, "bader_charges_e": {"Zr79": 1.99, "N102": -1.93}, "work_function_eV": 2.3, "d_band_centres_from_the_fermi_level_eV": {"Zr79": 0.77}, "dipole_e_Å": 0.31}, {"state": "the arriving gas", "is": "a molecule of HF", "lengths_Å": {"F105–H106": 0.92}, "stiff_vibrations_per_cm": [4095], "bonded_neighbours_Å": {"F105": "H106 0.92", "H106": "F105 0.92"}, "bader_charges_e": {"F105": -0.72, "H106": 0.72}, "homo_lumo_gap_eV": {"r²SCAN+rVV10": 9.73}}, {"state": "the path's start", "is": "no minimum, but the point from which DFT's free relaxation began, as the potential's search placed it", "energy_eV": -0.19, "lengths_Å": {"F105–H106": 0.93, "Zr79–F105": 4.01, "N102–H106": 2.98}}, {"state": "the path's end", "is": "a minimum", "energy_eV": -1.76, "lengths_Å": {"F105–H106": 2.09, "Zr79–F105": 2.0, "N102–H106": 1.03}, "stiff_vibrations_per_cm": [3300], "bonded_neighbours_Å": {"Zr79": "F105 2.00, N104 2.17, N101 2.30, N92 2.31, N66 2.33, N102 2.46", "N102": "H106 1.03, Zr81 2.36, Zr89 2.40, Zr80 2.40, Zr54 2.42, Zr79 2.46", "F105": "Zr79 2.00", "H106": "N102 1.03"}, "bader_charges_e": {"Zr79": 2.29, "N102": -1.78, "F105": -0.78, "H106": 0.37, "sum over the atoms from the gas": -0.41}, "work_function_eV": 2.64, "dipole_e_Å": 0.05}]}, "structures": {"about": "Positions in Å of the reacting groups and the atoms that hold them, with the vacuum along +z. The minima and saddles are r²SCAN+rVV10's. The slab is periodic in its plane, so two bonded atoms may be printed a cell apart.", "the path's start": "Zr54 9.43 11.22 10.59; N66 9.87 8.97 10.61; Zr79 9.88 8.97 12.78; Zr80 11.67 11.67 12.78; Zr81 8.98 13.46 12.78; Zr89 7.18 10.77 12.78; N92 12.12 9.42 12.91; N101 7.63 8.52 12.91; N102 9.43 11.22 12.97; N104 10.32 6.73 12.91; F105 9.67 10.07 16.63; H106 9.58 10.62 15.89", "the path's end": "Zr54 9.43 11.21 10.59; N66 9.87 8.98 10.67; Zr79 9.89 8.86 12.99; Zr80 11.76 11.70 12.77; Zr81 8.96 13.57 12.77; Zr89 7.08 10.77 12.76; N92 12.12 9.43 12.86; N101 7.62 8.52 12.86; N102 9.42 11.27 13.00; N104 10.33 6.73 12.91; F105 9.81 9.23 14.96; H106 9.46 11.05 14.01"}, "notes_on_the_results": {"doubts": ["The program warned of the electronic state or energy of the surface before the step (density in vacuum).", "The program warned of the electronic state or energy of the path's start (density in vacuum).", "The program warned of the electronic state or energy of the path's end (density in vacuum)."]}, "run_times": ["search for the step's paths with the learned potential PET-MAD and D3(BJ) (106 atoms): 813 s on 16 vCPUs (AMD EPYC).", "starts for a second search with the learned potential PET-MAD and D3(BJ) (106 atoms): 127 s on 8 vCPUs (Intel Xeon).", "searches for saddles and their ends with a learned potential, and not DFT (106 atoms): 22 s on one shared H100.", "r²SCAN+rVV10 relaxation, with the learned potential PET-MAD choosing the steps (104 atoms): 273 s on 16 vCPUs (Intel Xeon 6975P-C).", "r²SCAN+rVV10 single point, with a search for lower electronic states, 3 runs (104 to 106 atoms): 701 to 2,483 s each on 16 vCPUs (AMD EPYC, AMD EPYC 9755, Intel Xeon).", "r²SCAN+rVV10 relaxation of a molecule in the DFT code, with the learned potential PET-MAD choosing the steps (2 atoms): 11 s on 8 vCPUs (AMD EPYC).", "r²SCAN+rVV10 single point of a molecule in the DFT code, with a search for lower electronic states (2 atoms): 17 s on 8 vCPUs (AMD EPYC).", "r²SCAN+rVV10 search for saddles and their ends in the DFT code, with the learned potential PET-MAD choosing the steps (106 atoms): 581 s on 16 vCPUs (AMD EPYC).", "rev-vdW-DF2 single point of a molecule in the DFT code, with a search for lower electronic states (2 atoms): 9 s on 8 vCPUs (AMD EPYC).", "RPBE single point of a molecule in the DFT code, with a search for lower electronic states (2 atoms): 6 s on 8 vCPUs (AMD EPYC).", "rev-vdW-DF2 single point, with a search for lower electronic states, 2 runs (104 to 106 atoms): 528 to 870 s each on 16 vCPUs (AMD EPYC, Intel Xeon).", "RPBE single point, with a search for lower electronic states, 2 runs (104 to 106 atoms): 847 to 1,397 s each on 16 vCPUs (Intel Xeon).", "r²SCAN+rVV10 force constants by finite differences in the DFT code, 2 runs (104 to 106 atoms): 3,434 to 4,874 s each on 16 vCPUs (Intel Xeon).", "r²SCAN+rVV10 force constants by finite differences in the DFT code (2 atoms): 25 s on 8 vCPUs (AMD EPYC)."]}